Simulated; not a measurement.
{"formula": "InAlS3", "space_group": "P6_1", "property": "Bader charges", "method": {"name": "r²SCAN, with Bader's analysis of the density", "program": "our DFT code", "known_error": "In our tests on over 100 crystals, our DFT code's and VASP's mean charges of an element differed by 0.01 e in the median, and by about 0.3 e at most, in perchlorates, where our DFT code's match a calculation with all the electrons."}, "notes": ["Sites are numbered by element in the order of the structure's list, and are given only where an element's atoms differ by 0.05 e or more.", "A Bader charge is not an oxidation state: in a salt it's usually smaller, and in an alloy it also counts how the atoms share the space.", "Our own script averages the atoms' charges, and gives any maximum of the density on a bond between two like atoms of a non-metal or metalloid to those atoms.", "The remaining notes are on the crystal's structure and ground state.", "The gap in r²SCAN is typically 20 to 30% too narrow, by our tests."], "values": {"mean_charges_e": {"In": 1.42, "Al": 2.35, "S": -1.25}, "charges_of_unlike_sites_e": {"S1": -1.38, "S2": -1.2, "S3": -1.18}, "mean_basin_volumes_Å3": {"In": 17.3, "Al": 5.2, "S": 32.2}}, "structure": {"cell": {"a": 6.777, "c": 17.971}, "sites": [["In", "6a", 0.0001, 0.3331, 0], ["Al", "6a", 0.018, 0.3337, 0.6381], ["S", "6a", 0.0053, 0.2942, 0.5115], ["S", "6a", 0.0306, 0.66, 0.3519], ["S", "6a", 0.0334, 0.3654, 0.1495]], "relaxed_in": "r²SCAN", "starting_structure": "a calculated one from the Materials Project"}, "ground_state": {"method": "r²SCAN", "program": "our DFT code", "energy_above_hull_meV_per_atom": 0, "magnetic_order": "none"}, "run_times": {"this_property": ["Our DFT code, r²SCAN single point with Bader charges (30 atoms, 108 k-points): 21 s on 16 vCPUs (AMD EPYC)."]}}